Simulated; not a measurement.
{"formula": "La2PdScO6", "space_group": "C2/m", "property": "phonon spectrum", "method": {"name": "harmonic phonons by finite displacements in r²SCAN", "program": "Our DFT code for the forces and phonopy 4.13 for the interpolation, with our own scripts for the force constants and sums", "known_error": "In our tests of r²SCAN, 11 of 136 crystals with a measured structure had an imaginary mode, and in 7 crystals whose lowest mode was at 20i to 73i cm⁻¹, VASP's lay within 9 cm⁻¹ of it."}, "notes": ["The force constants are from frozen waves at 8 distinct wavevectors, on a superlattice that is at least 11 Å across.", "Its magnetic state has less symmetry than its space group, as has any distortion that comes with it, which can split modes, and where it makes two kinds of one named point, the softer is listed.", "The LO–TO splitting is from Born charges and ε∞ found by perturbation theory in our DFT code with PBEsol+U, on the crystal as relaxed in PBEsol+U, with a U of 3.5 eV on Pd, so the longitudinal modes and the highest frequency are less sure than the rest.", "The zone's boundary is listed only where a wave doubles the cell.", "The dispersion's lines are in the reciprocal axes of the conventional cell, and run from Γ up to the wave that doubles the primitive cell. A point with * is interpolated, which is least sure for the lowest branches, and can make a real mode imaginary. At ζ = 0 the longitudinal modes have their shift for that direction. The moments make some equivalent directions unlike. Each line is only one of those, and its indices don't say which.", "A negative frequency is an imaginary one.", "Wavevectors q are in the reciprocal axes of the conventional cell.", "The remaining notes are on the crystal's structure and ground state.", "r²SCAN can choose the wrong magnetic order, or give one to a crystal that really has none."], "caution": "Some of these results are doubtful; see the notes after them.", "values": {"has_imaginary_modes": true, "most_imaginary_frequency_cm-1": -79, "most_imaginary_at": "q = (1, 0, 0)", "highest_frequency_cm-1": 697, "optical_frequencies_at_gamma_cm-1": [69, 96, 128, 140, 155, 164, 167, 186, 197, 259, 275, 308, 317, 326, 329, 332, 334, 364, 376, 394, 411, 438, 477, 524, 557, 585, 682], "frequencies_at_zone_boundary_cm-1": {"q = (1, 0, 0)": [-79, 69, 93, 101, 122, 134, 137, 142, 142, 166, 167, 219, 243, 268, 307, 317, 323, 340, 348, 349, 354, 369, 421, 471, 475, 525, 542, 556, 582, 685], "q = (1, 0, 1/2)": [12, 74, 75, 80, 110, 110, 148, 149, 176, 177, 204, 220, 232, 267, 277, 291, 295, 314, 328, 334, 368, 386, 445, 465, 482, 506, 512, 574, 656, 696], "q = (0, 0, 1/2)": [45, 72, 87, 93, 100, 125, 132, 147, 176, 183, 196, 234, 238, 272, 289, 294, 300, 319, 322, 343, 366, 375, 458, 459, 475, 509, 510, 575, 657, 689], "q = (1/2, 1/2, 0)": [61, 78, 80, 83, 124, 134, 159, 166, 167, 208, 221, 231, 239, 283, 294, 308, 312, 315, 332, 353, 361, 374, 429, 433, 473, 475, 539, 573, 646, 686], "q = (1/2, 1/2, 1/2)": [73, 82, 92, 98, 98, 140, 148, 150, 164, 179, 208, 265, 265, 274, 280, 288, 300, 323, 330, 337, 366, 377, 427, 456, 469, 472, 556, 592, 641, 649]}, "dispersion_cm-1": {"(ζ, 0, 0)": {"ζ = 0": [0, 0, 0, 69, 96, 128, 140, 161, 164, 174, 186, 197, 275, 276, 317, 319, 326, 332, 334, 345, 376, 387, 394, 422, 477, 524, 534, 557, 588, 682], "ζ = 1/2*": [-58, 53, 86, 89, 97, 111, 148, 159, 159, 174, 175, 193, 243, 291, 298, 311, 318, 336, 344, 351, 353, 388, 428, 451, 463, 525, 539, 556, 586, 686], "ζ = 1": [-79, 69, 93, 101, 122, 134, 137, 142, 142, 166, 167, 219, 243, 268, 307, 317, 323, 340, 348, 349, 354, 369, 421, 471, 475, 525, 542, 556, 582, 685]}, "(0, ζ, 0)": {"ζ = 0": [0, 0, 0, 96, 128, 140, 155, 164, 165, 167, 186, 197, 259, 281, 308, 325, 326, 329, 332, 364, 376, 387, 394, 411, 438, 477, 524, 585, 659, 682], "ζ = 1/2*": [64, 68, 94, 102, 104, 140, 143, 155, 197, 199, 227, 228, 246, 287, 295, 305, 314, 316, 325, 358, 362, 372, 407, 445, 448, 495, 543, 572, 645, 690], "ζ = 1": [-79, 69, 93, 101, 122, 134, 137, 142, 142, 166, 167, 219, 243, 268, 307, 317, 323, 340, 348, 349, 354, 369, 421, 471, 475, 525, 542, 556, 582, 685]}, "(0, 0, ζ)": {"ζ = 0": [0, 0, 0, 69, 96, 128, 140, 159, 164, 174, 186, 197, 270, 275, 311, 317, 326, 332, 334, 358, 376, 394, 405, 435, 477, 494, 524, 557, 639, 682], "ζ = 1/4*": [32, 53, 75, 87, 100, 119, 142, 160, 162, 170, 173, 224, 260, 274, 294, 310, 313, 322, 330, 348, 363, 384, 437, 461, 469, 503, 515, 567, 648, 686], "ζ = 1/2": [45, 72, 87, 93, 100, 125, 132, 147, 176, 183, 196, 234, 238, 272, 289, 294, 300, 319, 322, 343, 366, 375, 458, 459, 475, 509, 510, 575, 657, 689]}}, "density_of_states": {"bin_width_cm-1": 40, "percent_of_modes": [1, 6, 10, 9, 10, 5, 6, 12, 10, 6, 3, 7, 3, 3, 4, 1, 3, 2], "percent_imaginary": 0.5}, "mean_frequency_cm-1": null, "zero_point_energy_meV_per_atom": null, "vibrational_entropy_J_per_K_mol_atoms": null, "isochoric_heat_capacity_J_per_K_mol_atoms": null}, "structure": {"cell": {"a": 10.051, "b": 5.572, "c": 5.657, "beta": 123.13}, "sites": [["La", "4i", 0.2538, 0, 0.7693], ["Pd", "2a", 0, 0, 0], ["Sc", "2d", 0, 0.5, 0.5], ["O", "4i", 0.263, 0, 0.3677], ["O", "8j", 0.0613, 0.2477, 0.8151]], "relaxed_in": "r²SCAN", "starting_structure": "a calculated one from the Alexandria database"}, "ground_state": {"method": "r²SCAN", "program": "our DFT code", "energy_above_hull_meV_per_atom": 66, "magnetic_order": "antiferromagnetic"}, "notes_on_the_results": {"notes": ["There are imaginary modes at 1 of the 8 wavevectors that were calculated. The lowest calculated mode is 79i cm⁻¹ at the zone-boundary point q = (1, 0, 0). It has 55% of its kinetic energy on La and 45% on O, and moves the atoms mostly along b. O moves furthest. So the crystal would distort at 0 K, unless zero-point motion prevents it. Heat can make such a structure stable, which harmonic phonons can't show.", "The optical frequencies at Γ are without the shift of the longitudinal modes, which takes none above the highest.", "The sums over the modes don't count as values, since they need every mode to be real. With every imaginary mode, which is 0.5% of all, taken as a real one of the same size, the sums over the zone give a mean frequency of 302 cm⁻¹, a zero-point energy of 56.1 meV per atom, and at 298 K an entropy of 23.1 and a heat capacity of 20.4 J/(K·mol of atoms).", "The forces are those of its calculated antiferromagnetic order at 0 K.", "The remaining notes are on the crystal's structure and ground state.", "Without a U, the gap in r²SCAN of a compound with moments on an open d shell can be several times too narrow."]}, "run_times": {"this_property": ["Our DFT code, r²SCAN single point, 151 runs (spin-polarised): from 17 s (20 atoms, 96 k-points) to 3.2 min (40 atoms, 48 k-points) on 16 vCPUs, summing to 2.3 h.", "Our DFT code, PBEsol+U single point, 4 runs (20 atoms, spin-polarised): from 16 s (24 k-points, light settings) to 30 s (32 k-points) on 4 vCPUs (Intel Xeon), summing to 1.7 min.", "Our DFT code, PBEsol+U single point (20 atoms, 168 k-points, spin-polarised): 18 s on 16 vCPUs (AMD EPYC).", "Our DFT code, PBEsol+U search for the lowest filling of the orbitals, 2 runs (20 atoms, 12 k-points, spin-polarised, light settings): 15 to 31 s each on 4 vCPUs (Intel Xeon).", "Our DFT code, PBEsol+U relaxation (20 atoms, 32 k-points, spin-polarised, 6 steps): 22 s on 16 vCPUs (Intel Xeon).", "Our DFT code, PBEsol+U single point with band energies, 3 runs (20 atoms, 168 k-points, spin-polarised): from 25 s (bands at 30 k-points) to 1.9 min (bands at 146 k-points) on 16 vCPUs, summing to 2.8 min.", "Our DFT code, PBEsol+U DFPT permittivity and Born charges with their ground state (20 atoms, 108 k-points, further k-points of its own for the field's response, spin-polarised): 3.0 min on 16 vCPUs (AMD EPYC).", "phonopy, phonon spectrum and thermal properties from given force constants (10 atoms): 5 s on 4 vCPUs (AMD EPYC).", "phonopy, phonon density of states from given force constants (10 atoms): 3 s on 4 vCPUs (AMD EPYC).", "phonopy, phonon dispersion from given force constants (10 atoms): 1 s on 4 vCPUs (AMD EPYC).", "Together these used 38 vCPU-hours."]}}